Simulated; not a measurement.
{"formula": "CoNi15", "space_group": "P4/mmm", "property": "orbital make-up of the electronic states", "method": {"name": "r²SCAN, with Löwdin's projections of the states", "program": "our DFT code", "known_error": "In our tests on 61 crystals, our DFT code and VASP agreed within 0.05 eV on a centre and 1 point on a share nine times in ten, but another choice of orbitals often changes a share by 10 to 60% of itself, and typically moves a centre by 0.1 eV, or by 0.3 for an early metal's d and 0.7 for a metal's p."}, "notes": ["Our DFT code projects the states on free atoms' orbitals, made orthogonal by Löwdin's method, and our own script averages over energy, so counts and shares are approximate.", "A shell's centre is the mean energy of the middle 80% of its filled states, over all its element's atoms, and its marks are the means around their 10% and 90% points. Its count includes its share of the bonds, so a formally empty shell has one too.", "Energies are from the Fermi level, and states are counted down to −12 eV. A shell may have gaps between its marks, so its centre is a mean and needn't be a level. Weight in a distant band can pull a mark far out, and the centre too.", "Densities of states are of both spins, and are converged to about 5%, except beside narrow peaks and in dips. Those at the Fermi level are averaged over about 0.1 eV, so beside a steep edge they take in its tail.", "The rest of the states lies in shells that aren't named, such as most elements' outer s, or in no orbital, as between the atoms. Most metals' empty p shells aren't projected on, so their neighbours' counts and shares take in part of that weight.", "The remaining notes are on the crystal's structure and ground state.", "r²SCAN puts the magnetic metals Cr, Fe and Co too low in energy beside many of their compounds, so one that has been made can seem unstable, most of all where that element is among its competing phases.", "r²SCAN can give a metal moments that are too large, or that the real one lacks, and can choose the wrong order."], "structure": {"cell": {"a": 4.923, "c": 6.963}, "sites": [["Co", "1a", 0, 0, 0], ["Ni", "1b", 0, 0, 0.5], ["Ni", "1c", 0.5, 0.5, 0], ["Ni", "1d", 0.5, 0.5, 0.5], ["Ni", "2e", 0, 0.5, 0.5], ["Ni", "2f", 0, 0.5, 0], ["Ni", "8r", 0.2499, 0.2499, 0.2496]], "relaxed_in": "r²SCAN", "starting_structure": "a guess, made by putting other elements into another crystal's structure, and relaxing or resizing it with learned potentials"}, "values": {"filled_shells": {"Co 3d": {"electrons_per_atom": 7.7, "centre_eV": -2.86, "lower_mark_eV": -5.0, "upper_mark_eV": -0.7}, "Ni 3d": {"electrons_per_atom": 8.8, "centre_eV": -2.42, "lower_mark_eV": -4.4, "upper_mark_eV": -0.8}}, "states_at_the_fermi_level_per_eV_per_atom": 1.09, "mean_states_per_eV_per_atom_in_ranges_from_the_fermi_level": {"−1.5 to 0 eV": 1.68, "−0.3 to 0 eV": 1.05, "0 to 0.3 eV": 1.37, "0 to 1.5 eV": 0.73}, "shares_at_the_fermi_level_percent": {"Ni 3d": 87, "Co 3d": 5, "the rest": 8}, "states_at_the_fermi_level_per_eV_per_atom_of_its_element": {"Co 3d": 0.89, "Ni 3d": 1.01}}, "ground_state": {"method": "r²SCAN", "program": "our DFT code", "energy_above_hull_meV_per_atom": 5, "magnetic_order": "ferromagnetic"}, "notes_on_the_results": {"notes": ["Within 1.5 eV of the Fermi level the density of states, per eV and atom and averaged over about 0.1 eV, is highest (3.30) at −1.20 eV. Within 1.5 eV of the Fermi level it is lowest (0.29) at the upper end of that range.", "The remaining notes are on the crystal's structure and ground state.", "The crystal's relaxation began in space group Pm-3m with 16 atoms in the primitive cell, and didn't keep that symmetry."]}, "run_times": {"this_property": ["Our DFT code, r²SCAN single point with density of states (32 atoms, 147 k-points, 845-point k-mesh for the density of states, spin-polarised): 4.8 min on 16 vCPUs (Intel Xeon)."]}}